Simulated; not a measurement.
{"formula": "Y5In2As", "space_group": "I4/mcm", "property": "optical response and colour of a metal", "method": {"name": "r²SCAN", "program": "dft", "known_error": "In our tests on 21 metals, its reflectance near 633 nm missed the measured one by 4 percentage points in the median, but by 19 to 28 in copper, TiN and AuAl₂, and in an earlier test by 38 in VN."}, "notes": ["The spectrum is that of independent particles, without local fields or spin–orbit coupling. The free electrons' damping isn't calculated, but taken as 0.1 eV. The transitions between bands are smeared by 0.1 eV, and their lifetimes, which would smooth peaks and dips, are left out.", "A reflectance is a flat surface's at normal incidence, and the colour is that of its mirror reflection in daylight. They and ε are means over polarisations. The film is free-standing and has that mean ε, and the sunlight is AM1.5G. The sphere is far smaller than the wavelength, and a value for a range is a mean over photon energy.", "The lowest plasmon is taken as the first energy at which ε₁ rises through zero with an ε₂ under 2, or under 5 if that zero is sharp. The strongest peak of energy loss can lie far higher. Over 8 eV ε₁ often grazes zero, so the plasmon can be many eV wide, and another zero could have counted. Its energy hasn't been tested against measurement."], "structure": {"cell": {"a": 8.351, "c": 12.48}, "sites": [["Y", "4c", 0, 0, 0], ["Y", "16l", 0.1566, 0.6566, 0.1519], ["In", "8h", 0.3574, 0.8574, 0], ["As", "4a", 0, 0, 0.25]], "relaxed_in": "r²SCAN", "starting_structure": "a guess, made by putting other elements into a known structure and scaling its cell"}, "values": {"unscreened_plasma_energy_of_free_electrons_eV": 1.87, "least_unscreened_plasma_energy_over_polarisations_eV": 1.81, "polarisation_of_plasmon_and_onset": "none, as they are those of the mean ε", "lowest_plasmon_eV": 13.24, "interband_onset_eV": null, "reflectance_percent": {"450 nm": 44, "550 nm": 46, "633 nm": 53, "650 nm": 54}, "permittivity_at_633_nm": {"ε1": -2.6, "ε2": 16}, "interband_ε2": {"0.5 eV": 38, "0.75 eV": 24, "1 eV": 25, "1.25 eV": 27, "1.5 eV": 27, "2 eV": 15, "3 eV": 11, "5 eV": 7.5}, "plasmonic_quality_−ε1/ε2_at_633_nm": 0.17, "colour_CIELAB": {"L*": 74, "a*": 3, "b*": 4, "C*": 5}, "sunlight_absorbed_by_an_opaque_piece_percent": 49, "daylight_through_a_10_nm_film_percent": 33, "width_of_hyperbolic_range_eV": 0.0, "absorption_of_a_small_sphere_in_water_um2_per_um3": {"400 to 700 nm": 19, "700 to 1350 nm": 4.8}, "mean_interband_ε2_from_800_to_2500_nm": 27}, "ground_state": {"method": "r²SCAN", "program": "dft", "energy_above_hull_meV_per_atom": 156, "magnetic_order": "none"}, "notes_on_the_results": {"notes": ["The free electrons' plasma energy is 1.87 eV (1.8 across c and 2.0 along c). The mean ε₁ first rises through zero at 0.30 eV, but with an ε₂ of 69 that is too damped to count as a plasmon. The lowest zero that is sharp, or has little loss, is the plasmon at 13.24 eV.", "The mean ε₂ of the transitions between bands is already over 1 at 0.3 eV, the lowest energy that is looked at, so no onset is given. A clear window, in which it stays under 1 just above the plasmon, is looked for only where the plasmon lies under 5 eV.", "At 633 nm, by axis, ε is −0.17 + 14i across c and −7.6 + 19i along c. Depending on the polarisation, it reflects 49% across c and 62% along c, a contrast of 13 points.", "The absorption of a small sphere of it in water has no strong, clear peak between 0.5 and 5 eV, but rises to 67 μm² per μm³ by 5 eV. The sphere's plasmon needs ε₁ near −3.5 and a small ε₂.", "From 1.98 eV to 2.99 eV, ε₁ is negative for one polarisation and positive for another, and that is the widest of several such stretches. But to count as hyperbolic it has to be larger in size than ε₂ in both, and no such range is 0.05 eV wide. Within that stretch it comes nearest at 2.68 eV, where ε is 3.7 + 11i across c and −3.6 + 9.8i along c."]}, "run_times": {"this_property": ["r²SCAN single point with independent-particle optics (16 atoms, 144 k-points, 36-point k-mesh for the optics, 267 bands, k·p interpolation between the k-points): 2.8 min on 4 vCPUs (Intel Xeon)."]}}